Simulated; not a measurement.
{"formula": "Y2ScInC", "space_group": "P4/mmm", "property": "Bader charges", "method": {"name": "r²SCAN, with Bader's analysis of the density", "program": "our DFT code", "known_error": "In our tests on over 100 crystals, our DFT code's and VASP's mean charges of an element differed by 0.01 e in the median, and by about 0.3 e at most, in perchlorates, where our DFT code's match a calculation with all the electrons."}, "notes": ["A Bader charge is not an oxidation state: in a salt it's usually smaller, and in an alloy it also counts how the atoms share the space.", "Our own script averages the atoms' charges, and gives any maximum of the density on a bond between two like atoms of a non-metal or metalloid to those atoms.", "Electrons between the atoms, as in an electride, count as an atom's unless the density has a maximum there."], "caution": "The crystal's structure or ground state is in some doubt; see the notes after the results.", "structure": {"cell": {"a": 4.913, "c": 4.583}, "sites": [["Y", "2e", 0, 0.5, 0.5], ["Sc", "1a", 0, 0, 0], ["In", "1c", 0.5, 0.5, 0], ["C", "1b", 0, 0, 0.5]], "relaxed_in": "r²SCAN", "starting_structure": "a calculated one from the Alexandria database"}, "values": {"mean_charges_e": {"Y": 1.61, "Sc": 1.52, "In": -2.35, "C": -2.4}, "mean_basin_volumes_Å3": {"Y": 16.7, "Sc": 13.1, "In": 44.6, "C": 19.5}}, "ground_state": {"method": "r²SCAN", "program": "our DFT code", "energy_above_hull_meV_per_atom": 18, "magnetic_order": "none"}, "notes_on_the_results": {"notes": ["The remaining notes are on the crystal's structure and ground state.", "The ground state's bands, in r²SCAN, touch or overlap only slightly, and that functional can close a real gap."]}, "run_times": {"this_property": ["Our DFT code, r²SCAN single point with Bader charges (5 atoms, 784 k-points): 10 s on 4 vCPUs (AMD EPYC)."]}}